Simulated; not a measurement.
{"formula": "MgCuAu4Zn2", "space_group": "R-3m", "property": "plasma frequency and Fermi velocity", "method": {"name": "r²SCAN", "program": "The DFT code and BoltzTraP2 26.3.1", "known_error": "In our tests on 28 metals, its plasma frequencies missed the measured ones by 13% in the median and were mostly too high, most of all in the magnets Fe and FeSn, at 1.7 and 2.6 times the measured."}, "notes": ["BoltzTraP2 interpolated the bands from 11473 irreducible k-points. The sums over the Fermi surface are at 300 K, without spin–orbit coupling. The plasma frequency is Drude's, unscreened. All electrons are taken to have one mean free path λ, which isn't calculated. Correlations that make electrons heavier are left out."], "values": {"plasma_frequency_eV": 7.86, "rms_fermi_velocity_1e5_m_per_s": 12.0, "resistivity_times_mean_free_path_1e-16_ohm_m2": 9.98, "lowest_plasma_frequency_eV": 6.77, "highest_plasma_frequency_eV": 8.35, "resistivity_times_mean_free_path_along_best_axis_1e-16_ohm_m2": 9.0, "resistivity_times_mean_free_path_along_worst_axis_1e-16_ohm_m2": 12.7}, "structure": {"cell": {"a": 4.466, "c": 21.815}, "sites": [["Mg", "3a", 0, 0, 0], ["Cu", "3b", 0, 0, 0.5], ["Au", "6c", 0, 0, 0.1277], ["Au", "6c", 0, 0, 0.379], ["Zn", "6c", 0, 0, 0.251]], "relaxed_in": "r²SCAN", "starting_structure": "a calculated one from the Alexandria database"}, "ground_state": {"method": "r²SCAN", "program": "dft", "energy_above_hull_meV_per_atom": 11, "magnetic_order": "none"}, "notes_on_the_results": {"notes": ["The plasma frequency is 8.35 eV in the ab plane and 6.77 along c, with a root mean square of 7.86. On their own k-mesh, these sums have 0.26 states per eV and atom at the Fermi level.", "The resistivity times λ is 9.00 × 10⁻¹⁶ Ω m² in the ab plane and 12.7 along c, with a harmonic mean of 9.98."]}, "run_times": {"this_property": ["r²SCAN single point with band energies, 2 runs (8 atoms, 392 k-points): 16 s (bands at 88 k-points) and 23 s (bands at 169 k-points) on 4 vCPUs (AMD EPYC).", "r²SCAN single point with band energies, 19 runs (8 atoms, 392 k-points): from 12 s (bands at 320 k-points) to 27 s (bands at 1,275 k-points) on 16 vCPUs (AMD EPYC), summing to 5.7 min.", "BoltzTraP2, band interpolation and Boltzmann transport, 4 runs (8 atoms, 5 bands): from 11 s (88 irreducible k-points) to 20 s (1,248 irreducible k-points) on 4 vCPUs (AMD EPYC), summing to 59 s.", "BoltzTraP2, band interpolation and Boltzmann transport, 2 runs (8 atoms, 5 bands): 79 s (3,818 irreducible k-points) and 10 min (11,473 irreducible k-points) on 32 vCPUs (AMD EPYC).", "Together these used 7.9 vCPU-hours."]}}